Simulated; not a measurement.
{"formula": "W2MoS6", "space_group": "P-6m2", "property": "band gap", "method": {"name": "HSE06, without phonons or spin–orbit coupling, but for the values that name the coupling", "program": "dft", "known_error": "In our tests on 150 semiconductors to which it gave 1 to 4 eV, HSE06 missed the measured gap by 0.3 eV on average, and was up to about 1 eV too narrow in ionic ones."}, "notes": ["The change that spin–orbit coupling makes to the gap is from HSE06 made self-consistent with it."], "structure": {"cell": {"a": 3.17, "c": 19.291}, "sites": [["W", "2g", 0, 0, 0.3231], ["Mo", "1c", "1/3", "2/3", 0], ["S", "2g", 0, 0, 0.0807], ["S", "2h", "1/3", "2/3", 0.2421], ["S", "2h", "1/3", "2/3", 0.4041]], "relaxed_in": "r²SCAN+rVV10", "starting_structure": "a calculated one from the Alexandria database"}, "values": {"band_gap_eV": 1.42, "gap_type": "indirect", "valence_top_at": "A", "conduction_bottom_at": "K", "least_direct_gap_eV": 1.9, "least_direct_gap_at": "H", "band_gap_with_spin_orbit_eV": 1.39, "least_direct_gap_with_spin_orbit_eV": 1.63}, "ground_state": {"method": "r²SCAN+rVV10", "program": "dft", "energy_above_hull_meV_per_atom": 8, "band_gap_eV": 1.05, "band_gap_with_spin_orbit_eV": 1.03, "magnetic_order": "none"}, "run_times": {"this_property": ["HSE06 single point with band energies, 2 runs (9 atoms): 14 s (27 k-points, bands at 2 k-points) and 30 s (162 k-points, bands at 1 k-point) on 16 vCPUs (AMD EPYC).", "HSE06+SOC single point with band energies (9 atoms, 27 k-points, bands at 2 k-points): 52 s on 16 vCPUs (AMD EPYC).", "Together these used 26 vCPU-minutes."]}}